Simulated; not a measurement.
{"formula": "Na2UBr6", "space_group": "P-3m1", "property": "phonon spectrum", "method": {"name": "harmonic phonons by finite displacements in r²SCAN+U", "program": "The DFT code for the forces and phonopy 4.13 for the interpolation, with our own scripts for the force constants and sums", "known_error": "In our tests of r²SCAN on magnetic insulators, mostly with a U, the highest optical frequency at Γ, without any longitudinal shift, was typically 1% from the measured one and at worst 35% (17 crystals), and the entropy, which lacks the spins' part, up to 22% too low (4)."}, "notes": ["The force constants are from frozen waves at 6 distinct wavevectors, on a superlattice that is at least 13 Å across.", "Its magnetic state has less symmetry than its space group, as has any distortion that comes with it, which can split modes, and where it makes two kinds of one named point, the softer is listed.", "The LO–TO splitting is from Born charges and ε∞ found by perturbation theory with PBEsol+U, on the crystal as relaxed in PBEsol+U, with a U of 4 eV on uranium, so the longitudinal modes and the highest frequency are less sure than the rest.", "The optical frequencies at Γ are without the shift of the longitudinal modes.", "The sums over the modes are given whether or not the crystal survives to each temperature, and leave out anharmonicity, thermal expansion and the spins' part.", "An instability between the calculated wavevectors could be missed, as could a weak one to a uniform strain.", "The Debye temperature is that of a Debye spectrum with the same mean frequency, and can lie far from the usual one, which rests on the sound waves.", "The dispersion's lines are in the reciprocal axes of the conventional cell, and run from Γ up to the wave that doubles the primitive cell. A point with * is interpolated, which is least sure for the lowest branches, and can make a real mode imaginary. At ζ = 0 the longitudinal modes have their shift for that direction. The moments make some equivalent directions unlike. Each line is only one of those, and its indices don't say which.", "The vibrations are calculated without spin–orbit coupling, which can shift them with such heavy atoms.", "The remaining notes are on the crystal's structure and ground state.", "A real form can lie above another if it is made at high pressure or temperature. DFT can also misrank two forms, as r²SCAN puts rutile above anatase, and hcp Co above bcc.", "The ground state's moments on uranium are the spins alone, without the orbital moments that spin–orbit coupling brings. The real moments on uranium, and their order, may be quite different, or they may vanish.", "In our tests on UO₂, CeO₂ and CeF₃, the gap in r²SCAN+U was about 1 to 3 eV too narrow (against the measured gaps in Chen and Kaltsoyannis, J. Phys. Chem. C 126, 11426, 2022; Lukens et al., Chemical Science, 2023; and Itoh et al., Journal of Luminescence, 2009).", "With spin–orbit coupling a gap in r²SCAN+U is usually too narrow, so it needn't be nearer the real one than the gap without.", "r²SCAN+U can choose the wrong magnetic order, or give one to a crystal that really has none."], "caution": "Some of these results are doubtful; see the notes after them.", "structure": {"cell": {"a": 12.527, "c": 6.575}, "sites": [["Na", "6g", 0.3378, 0, 0], ["U", "1a", 0, 0, 0], ["U", "2d", "1/3", "2/3", 0.4994], ["Br", "6i", 0.1067, 0.8933, 0.239], ["Br", "6i", 0.2272, 0.7728, 0.7395], ["Br", "6i", 0.4393, 0.5607, 0.2559]], "relaxed_in": "r²SCAN+U (U = 1 eV on uranium)", "starting_structure": "a measured one from the Crystallography Open Database"}, "values": {"has_imaginary_modes": false, "highest_frequency_cm-1": 211, "optical_frequencies_at_gamma_cm-1": [29, 29, 34, 34, 34, 35, 36, 36, 36, 37, 38, 38, 42, 44, 45, 54, 55, 56, 58, 59, 61, 61, 62, 62, 64, 68, 68, 70, 71, 71, 73, 73, 73, 74, 77, 77, 81, 82, 82, 84, 86, 86, 121, 122, 123, 126, 127, 132, 133, 134, 136, 137, 137, 137, 138, 140, 140, 145, 150, 150, 150, 151, 154, 163, 164, 165, 170, 171, 172, 173, 181, 182, 191, 191, 196, 196, 199, 201], "highest_longitudinal_frequency_at_gamma_cm-1": 211, "frequencies_at_zone_boundary_cm-1": {"M": [19, 20, 20, 21, 25, 31, 32, 32, 33, 35, 36, 37, 40, 40, 42, 46, 49, 52, 52, 54, 54, 58, 59, 60, 61, 61, 62, 63, 64, 67, 68, 69, 70, 71, 72, 72, 75, 76, 76, 79, 82, 85, 86, 86, 87, 123, 123, 123, 126, 127, 129, 133, 135, 135, 137, 137, 139, 139, 140, 142, 146, 147, 151, 157, 158, 160, 163, 165, 168, 170, 175, 176, 181, 182, 184, 186, 193, 193, 201, 204, 206], "L": [26, 27, 27, 31, 32, 33, 33, 34, 36, 38, 38, 40, 41, 42, 43, 44, 46, 48, 49, 51, 54, 54, 54, 54, 58, 60, 62, 63, 65, 66, 68, 69, 69, 69, 73, 74, 76, 77, 80, 80, 83, 86, 86, 88, 88, 122, 123, 124, 126, 129, 130, 136, 138, 138, 139, 139, 139, 141, 143, 145, 148, 150, 151, 151, 155, 160, 163, 165, 167, 172, 172, 176, 176, 180, 182, 186, 189, 190, 192, 193, 199], "A": [26, 26, 27, 28, 28, 30, 30, 31, 34, 34, 42, 42, 42, 43, 44, 44, 46, 46, 47, 48, 54, 54, 55, 56, 60, 60, 62, 64, 66, 67, 71, 71, 72, 72, 74, 76, 76, 76, 80, 80, 80, 81, 84, 86, 87, 121, 124, 124, 125, 125, 136, 136, 136, 137, 138, 138, 140, 140, 144, 148, 149, 150, 150, 151, 154, 157, 165, 166, 169, 172, 172, 174, 174, 178, 180, 184, 190, 190, 192, 196, 205]}, "dispersion_cm-1": {"(ζ, 0, 0)": {"ζ = 0": [0, 0, 0, 29, 29, 34, 34, 34, 35, 36, 36, 36, 37, 37, 38, 42, 44, 45, 54, 56, 57, 59, 60, 61, 61, 62, 62, 64, 68, 68, 70, 71, 71, 73, 73, 73, 74, 77, 77, 81, 82, 82, 84, 86, 87, 121, 123, 125, 126, 127, 132, 133, 134, 136, 137, 137, 137, 138, 140, 143, 145, 150, 150, 151, 154, 161, 163, 164, 165, 171, 172, 173, 181, 182, 191, 191, 196, 196, 199, 201, 207], "ζ = 1/4*": [10, 10, 19, 26, 28, 30, 31, 32, 33, 36, 36, 38, 40, 41, 41, 42, 47, 48, 54, 55, 56, 57, 58, 60, 61, 62, 62, 65, 65, 68, 69, 71, 71, 72, 73, 73, 74, 75, 76, 80, 82, 84, 86, 86, 87, 121, 123, 125, 125, 127, 131, 133, 134, 136, 137, 137, 138, 139, 140, 142, 146, 148, 151, 154, 156, 160, 162, 165, 166, 171, 173, 174, 181, 182, 188, 189, 194, 195, 200, 202, 207], "ζ = 1/2": [19, 20, 20, 21, 25, 31, 32, 32, 33, 35, 36, 37, 40, 40, 42, 46, 49, 52, 52, 54, 54, 58, 59, 60, 61, 61, 62, 63, 64, 67, 68, 69, 70, 71, 72, 72, 75, 76, 76, 79, 82, 85, 86, 86, 87, 123, 123, 123, 126, 127, 129, 133, 135, 135, 137, 137, 139, 139, 140, 142, 146, 147, 151, 157, 158, 160, 163, 165, 168, 170, 175, 176, 181, 182, 184, 186, 193, 193, 201, 204, 206]}, "(ζ, ζ, 0)": {"ζ = 0": [0, 0, 0, 29, 29, 34, 34, 34, 35, 36, 36, 36, 37, 37, 38, 42, 44, 45, 55, 56, 57, 58, 60, 61, 61, 62, 62, 64, 68, 68, 70, 71, 71, 73, 73, 73, 74, 77, 77, 81, 82, 82, 84, 86, 87, 121, 122, 125, 126, 127, 133, 133, 134, 136, 137, 137, 137, 138, 140, 143, 145, 150, 150, 151, 154, 160, 163, 164, 165, 171, 172, 173, 181, 182, 191, 191, 196, 196, 199, 201, 207], "ζ = 1/3*": [20, 20, 21, 25, 26, 26, 31, 33, 33, 35, 37, 38, 40, 40, 40, 43, 51, 51, 55, 55, 56, 58, 58, 59, 60, 61, 61, 62, 62, 63, 65, 70, 71, 72, 72, 75, 75, 75, 77, 79, 83, 85, 86, 86, 87, 122, 123, 123, 125, 127, 128, 133, 134, 135, 138, 138, 139, 139, 142, 143, 144, 149, 151, 156, 160, 161, 163, 164, 169, 169, 174, 174, 182, 182, 183, 185, 192, 193, 203, 203, 205], "ζ = 1/2": [19, 20, 20, 21, 25, 31, 32, 32, 33, 35, 36, 37, 40, 40, 42, 46, 49, 52, 52, 54, 54, 58, 59, 60, 61, 61, 62, 63, 64, 67, 68, 69, 70, 71, 72, 72, 75, 76, 76, 79, 82, 85, 86, 86, 87, 123, 123, 123, 126, 127, 129, 133, 135, 135, 137, 137, 139, 139, 140, 142, 146, 147, 151, 157, 158, 160, 163, 165, 168, 170, 175, 176, 181, 182, 184, 186, 193, 193, 201, 204, 206]}, "(0, 0, ζ)": {"ζ = 0": [0, 0, 0, 29, 29, 34, 34, 34, 35, 36, 36, 36, 37, 37, 38, 42, 44, 45, 54, 55, 58, 59, 60, 61, 61, 62, 62, 64, 68, 68, 70, 71, 71, 73, 73, 73, 74, 77, 77, 81, 82, 82, 84, 86, 86, 121, 122, 123, 126, 127, 133, 134, 136, 137, 137, 137, 138, 140, 140, 143, 149, 150, 150, 150, 151, 154, 163, 164, 165, 171, 171, 173, 181, 181, 191, 191, 192, 196, 198, 201, 210], "ζ = 1/4*": [17, 17, 25, 29, 29, 29, 34, 34, 35, 36, 36, 36, 40, 41, 41, 44, 44, 50, 51, 51, 54, 54, 57, 59, 59, 60, 62, 67, 68, 70, 70, 70, 71, 72, 73, 75, 76, 77, 77, 79, 82, 82, 84, 87, 87, 121, 123, 124, 125, 126, 135, 135, 136, 137, 138, 139, 139, 141, 144, 144, 145, 150, 150, 151, 151, 155, 164, 165, 168, 171, 171, 176, 181, 183, 184, 184, 190, 194, 194, 197, 208], "ζ = 1/2": [26, 26, 27, 28, 28, 30, 30, 31, 34, 34, 42, 42, 42, 43, 44, 44, 46, 46, 47, 48, 54, 54, 55, 56, 60, 60, 62, 64, 66, 67, 71, 71, 72, 72, 74, 76, 76, 76, 80, 80, 80, 81, 84, 86, 87, 121, 124, 124, 125, 125, 136, 136, 136, 137, 138, 138, 140, 140, 144, 148, 149, 150, 150, 151, 154, 157, 165, 166, 169, 172, 172, 174, 174, 178, 180, 184, 190, 190, 192, 196, 205]}}, "density_of_states": {"bin_width_cm-1": 20, "percent_of_modes": [1, 14, 15, 19, 6, 0, 15, 10, 8, 9, 2]}, "mean_frequency_cm-1": 100, "mean_frequency_by_element_cm-1": {"Na": 135, "U": 100, "Br": 89}, "debye_temperature_of_the_mean_frequency_K": 193, "widest_gap_cm-1": 32, "branch_groups": [{"branches": 45, "range_cm-1": [0, 89], "kinetic_energy_percent": {"Br": 83, "U": 12}}, {"branches": 36, "range_cm-1": [121, 211], "kinetic_energy_percent": {"Br": 46, "Na": 44, "U": 10}}], "zero_point_energy_meV_per_atom": 18.7, "vibrational_free_energy_meV_per_atom": {"50 K": 17, "100 K": 8, "200 K": -25, "298 K": -69, "600 K": -248, "1000 K": -546}, "vibrational_entropy_J_per_K_mol_atoms": {"50 K": 10.7, "100 K": 22.8, "200 K": 38.2, "298 K": 47.8, "600 K": 65.0, "1000 K": 77.7}, "isochoric_heat_capacity_J_per_K_mol_atoms": {"50 K": 13.8, "100 K": 20.4, "200 K": 23.6, "298 K": 24.3, "600 K": 24.8, "1000 K": 24.9}, "isochoric_specific_heat_at_298_K_J_per_g_K": 0.287, "mean_on_site_force_constant_N_per_m": {"Na": 26, "U": 207, "Br": 50}, "rms_displacement_along_one_axis_at_298_K_Å": {"Na": 0.198, "U": 0.137, "Br": 0.185}, "rms_displacement_along_one_axis_at_0_K_Å": {"Na": 0.081, "U": 0.036, "Br": 0.058}, "rms_displacement_by_axis_at_298_K_Å": {"Na": {"c": 0.226, "perpendicular to c": 0.182}, "U": {"c": 0.141, "perpendicular to c": 0.135}, "Br": {"c": 0.188, "perpendicular to c": 0.183}}}, "ground_state": {"method": "r²SCAN+U", "program": "dft", "energy_above_hull_meV_per_atom": 10, "magnetic_order": "ferromagnetic", "kind_of_order_is_decided_in_this_method": false}, "notes_on_the_results": {"notes": ["The zone's boundary is listed only where a wave doubles the cell. The softest mode there has 69% of its kinetic energy on Br and 24% on U, and moves the atoms mostly along c.", "The forces are those of its calculated ferromagnetic order at 0 K.", "Its d or f orbitals are ordered, and how its modes split depends on which of their states the search found.", "The remaining notes are on the crystal's structure and ground state.", "The crystal lies 10 meV per atom above another structure of this formula, one built by analogy with a form of Li₂UBr₆, in space group P-31m.", "The magnetic order is undecided, since the lowest states are too close to rank with confidence.", "An order of the f orbitals shifts atoms by up to 0.02 Å, which is averaged out in the structure that is given."]}, "run_times": {"this_property": ["r²SCAN+U single point, 205 runs (spin-polarised): from 2.8 min (27 atoms, 64 k-points) to 52 min (54 atoms, 32 k-points) on 16 vCPUs, summing to 93 h.", "PBEsol+U single point, 2 runs (27 atoms, 12 k-points, spin-polarised): 47 s to 4.2 min each on 4 vCPUs (AMD EPYC).", "PBEsol+U search for the lowest filling of the orbitals (27 atoms, 9 k-points, spin-polarised, light settings): 6.2 min on 4 vCPUs (AMD EPYC).", "PBEsol+U relaxation, 2 runs (27 atoms, spin-polarised): 3.2 min (45 k-points, 2 steps) and 6.0 min (12 k-points, 11 steps) on 16 vCPUs.", "PBEsol+U single point with band energies, 2 runs (27 atoms, 45 k-points, spin-polarised): 55 s (bands at 13 k-points) and 68 s (bands at 38 k-points) on 16 vCPUs (AMD EPYC).", "PBEsol+U DFPT permittivity and Born charges with their ground state (27 atoms, 24 k-points, 48-point k-mesh for the field's response in a reduced basis, spin-polarised): 11 min on 16 vCPUs (AMD EPYC).", "phonopy, phonon spectrum and thermal properties from given force constants (27 atoms): 8 s on 4 vCPUs (AMD EPYC).", "phonopy, phonon density of states from given force constants (27 atoms): 4 s on 4 vCPUs (AMD EPYC).", "phonopy, phonon dispersion from given force constants (27 atoms): 2 s on 4 vCPUs (AMD EPYC).", "Together these used 1490 vCPU-hours."]}}